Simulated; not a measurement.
{"material": "ScAs on c-BN(001)", "family": "contacts to nitride semiconductors", "design": {"semiconductor": "c-BN", "face": "(001)", "contact": "ScAs"}, "name": "ScAs on c-BN(001)", "semiconductor": "c-BN", "semiconductor_face": "(001)", "contact": "ScAs", "contact_structure": "rock salt", "contact_space_group": "Fm-3m", "spin": "none, so any magnetic order is left out", "terminating_element": null, "segregated_element": null, "method": "Periodic cells of alternating semiconductor and contact, each with two interfaces and its own orientation of the contact, which takes the strain. The learned potential PET-MAD chose each cell's endings and arrangement. Our DFT code then relaxed all but the semiconductor's middle in r²SCAN (PAW, 480 eV). A barrier joins r²SCAN's Fermi level to the bulk's HSE06 band edges through the electrostatic potential in that middle, with spin–orbit coupling in the valence edge. It and the interface energy are means of the cell's two interfaces. The interface energy is against the bulk semiconductor and the strained contact, whose strain energy is the learned potential's, at the chemical potentials given, which are in the middle of any range that is left free, and against the pure element for any added atoms. That with no reservoir has each cell at the potentials that favour it least, of those that the two crystals allow. A relaxation has settled once its forces are under 0.12 eV/Å and the next step promises under 0.03 eV, or once they are under 0.35 eV/Å and two steps have gained under 0.03 eV.", "check_against_measurements": {"summary": "This method failed its comparison with measurements on such contacts. Against published electron barriers of 13 contacts on GaN and AlN, it was 1.16 eV off (root mean square), though studies of n-type and p-type layers differ by more than that among themselves. Within one study, the difference between two contacts was 1.00 eV off, which is worse than the 0.42 eV of predicting none. AlGaN₂, BN, most compounds and interface energies are unchecked. That comparison came before the search was made to favour stoichiometric faces, and a rerun of most of its cases was still worse than predicting none. The calculated gaps of GaN and AlN are 3.15 and 5.61 eV, against a measured 3.43 (Liu et al., MRS Proceedings) and 6.02 (Physical Review B 82, 075208, 2010). So these values are this method's, and aren't known to be a real contact's.", "properties": {}}, "notes": ["arsenic's chemical potential is against its layers as r²SCAN relaxed them, which lie much further apart than in grey arsenic", "every interface is clean and at 0 K; the search lets the outer 3 to 4 Å of each crystal mix, which for a reactive metal can take up most or all of the contact, as that may be only 11 Å thick", "the search is short and can miss the lowest arrangement, and the barriers have no image lowering or band bending", "the k-mesh is shifted to leave out the zone's centre, so states at a band's very edge aren't sampled; a negative barrier means that the Fermi level lies in the band, and its size is rough", "VASP supplied the band edges' small steps from the k-mesh to the true extrema, and the spin–orbit shift", "in choosing the cells, any more or less N than a stoichiometric face has was priced at whichever end of the semiconductor's range of chemical potentials favours it least"], "electron_barrier_eV": 3.08, "hole_barrier_eV": 2.7, "hse06_band_gap_eV": 5.78, "interface_energy_J_per_m2": 3.43, "interface_energy_with_no_reservoir_J_per_m2": 5.05, "values_are": "means over the cells", "cells_without_a_result": 0, "barrier_standard_error_eV": 0.26, "barrier_standard_error_is": "from these cells' scatter", "chemical_potentials_against_the_elements_eV": {"B": -1.32, "N": -1.32, "Sc": -1.61, "As": -1.61}, "cells": [{"contact_face": "(100)", "contact_strains_percent": [4.3, 4.3], "area_angstrom2": 32.6, "formula": "As8B49N50Sc12", "electron_barrier_eV": 2.82, "hole_barrier_eV": 2.96, "interface_energy_J_per_m2": 3.88, "rough_electron_barriers_at_the_semiconductors_upper_and_lower_faces_from_the_field_in_its_middle_eV": [3.38, 2.26], "k_mesh": [6, 6, 1], "largest_force_eV_per_angstrom": 0.178, "relaxation_settled": true, "thickest_mixed_layer_angstrom": 0.5, "contact_atoms": 20, "contact_atoms_over_3.6_angstrom_from_the_semiconductors": 12, "structure_from_the_learned_potential": {"lattice_angstrom": [[2.555, 5.11, 0.0], [-5.11, 2.555, 0.0], [0.13, 3.044, 32.385]], "species": ["Sc", "As", "As", "Sc", "Sc", "Sc", "B", "N", "N", "N", "N", "B", "B", "B", "B", "B", "N", "N", "N", "N", "N", "B", "B", "B", "B", "B", "N", "N", "N", "N", "N", "B", "B", "B", "B", "B", "N", "N", "N", "N", "N", "B", "B", "B", "B", "B", "N", "N", "N", "N", "N", "B", "B", "B", "B", "B", "N", "N", "N", "N", "N", "B", "B", "B", "B", "B", "N", "N", "N", "N", "N", "B", "B", "B", "B", "B", "N", "N", "N", "N", "N", "B", "B", "B", "B", "B", "N", "N", "N", "N", "N", "B", "B", "B", "B", "B", "N", "N", "N", "N", "N", "B", "B", "B", "Sc", "Sc", "N", "Sc", "Sc", "As", "As", "Sc", "As", "Sc", "As", "Sc", "As", "Sc", "As"], "cartesian_positions_angstrom": [[0.642, 5.097, -12.197], [-0.727, 2.521, -12.031], [-1.92, 6.325, -11.992], [-3.321, 3.807, -11.965], [-0.874, 3.53, -9.564], [-2.401, 6.3, -9.429], [-3.626, 3.907, -8.999], [-3.945, 2.667, -8.215], [1.26, 2.593, -8.194], [-1.257, 5.086, -8.136], [-1.29, 2.348, -8.082], [-2.5, 2.499, -7.274], [-0.034, 2.52, -7.279], [-2.552, 5.098, -7.238], [-4.84, 2.611, -7.068], [-0.299, 5.099, -7.075], [-2.558, 6.424, -6.349], [0.006, 3.837, -6.345], [-2.559, 3.824, -6.329], [-0.018, 6.359, -6.321], [0.004, 1.275, -6.298], [1.272, 3.846, -5.412], [-1.298, 3.823, -5.399], [-1.28, 1.267, -5.396], [-3.807, 3.84, -5.379], [-1.277, 6.383, -5.367], [1.283, 2.562, -4.522], [-1.276, 2.551, -4.526], [1.273, 5.111, -4.511], [-1.286, 5.105, -4.511], [-3.822, 2.549, -4.508], [-0.003, 5.107, -3.596], [-2.546, 2.556, -3.598], [-2.56, 5.11, -3.602], [0.003, -0.0, -3.6], [0.002, 2.559, -3.61], [0.0, 6.387, -2.71], [-2.555, 3.832, -2.71], [-2.555, 6.387, -2.71], [0.0, 1.278, -2.71], [0.0, 3.832, -2.71], [1.278, 3.832, -1.807], [-1.278, 1.278, -1.807], [-1.278, 3.832, -1.807], [-1.278, 6.387, -1.807], [-3.832, 3.832, -1.807], [1.278, 5.11, -0.903], [-1.278, 2.555, -0.903], [-1.278, 5.11, -0.903], [-3.832, 2.555, -0.903], [-3.832, 5.11, -0.903], [-2.555, 5.11, 0.0], [0.0, 0.0, 0.0], [0.0, 2.555, 0.0], [0.0, 5.11, 0.0], [-2.555, 2.555, 0.0], [-2.555, 6.387, 0.903], [0.0, 1.278, 0.903], [0.0, 3.832, 0.903], [0.0, 6.387, 0.903], [-2.555, 3.832, 0.903], [-1.278, 3.832, 1.807], [-1.278, 6.387, 1.807], [-3.832, 3.832, 1.807], [1.278, 3.832, 1.807], [-1.278, 1.278, 1.807], [-1.278, 5.11, 2.71], [-3.832, 2.555, 2.71], [-3.832, 5.11, 2.71], [1.278, 5.11, 2.71], [-1.278, 2.555, 2.71], [0.003, 2.552, 3.604], [0.002, 5.103, 3.606], [-2.556, 2.547, 3.602], [-2.557, 5.108, 3.604], [0.002, 0.0, 3.6], [-2.556, 3.826, 4.503], [-2.552, 6.39, 4.505], [-0.001, 6.378, 4.507], [-0.002, 1.276, 4.506], [-0.001, 3.825, 4.508], [-1.274, 6.384, 5.401], [-3.832, 3.824, 5.399], [1.28, 3.832, 5.394], [-1.278, 1.269, 5.4], [-1.28, 3.821, 5.402], [-3.822, 2.554, 6.298], [1.291, 5.101, 6.297], [1.274, 2.557, 6.305], [-1.284, 5.095, 6.305], [-1.29, 2.54, 6.311], [-2.568, 5.142, 7.179], [0.032, 5.092, 7.187], [-0.018, 2.555, 7.2], [-5.092, 2.551, 7.206], [-2.57, 2.52, 7.223], [0.04, 1.246, 8.077], [-0.06, 3.826, 8.078], [-2.503, 6.389, 8.096], [-0.016, 6.37, 8.097], [-2.591, 3.798, 8.23], [-1.253, 5.97, 8.764], [-1.254, 4.269, 8.907], [-3.91, 3.985, 8.929], [-1.257, 2.1, 9.672], [1.288, 3.992, 9.744], [0.925, 2.024, 10.186], [-4.254, 4.303, 12.264], [-0.678, 5.536, 12.252], [-1.829, 2.89, 12.232], [1.989, 4.405, 12.277], [-1.825, 2.991, 14.921], [0.739, 1.742, 14.972], [1.986, 4.3, 14.986], [-0.573, 5.558, 14.923], [-0.562, 5.586, 17.636], [1.99, 4.296, 17.701], [0.723, 1.727, 17.646], [-1.828, 3.015, 17.619]]}, "structure_relaxed_in_r2scan": {"lattice_angstrom": [[2.555, 5.11, 0.0], [-5.11, 2.555, 0.0], [0.208, 2.887, 32.458]], "species": ["Sc", "As", "As", "Sc", "Sc", "Sc", "B", "N", "N", "N", "N", "B", "B", "B", "B", "B", "N", "N", "N", "N", "N", "B", "B", "B", "B", "B", "N", "N", "N", "N", "N", "B", "B", "B", "B", "B", "N", "N", "N", "N", "N", "B", "B", "B", "B", "B", "N", "N", "N", "N", "N", "B", "B", "B", "B", "B", "N", "N", "N", "N", "N", "B", "B", "B", "B", "B", "N", "N", "N", "N", "N", "B", "B", "B", "B", "B", "N", "N", "N", "N", "N", "B", "B", "B", "B", "B", "N", "N", "N", "N", "N", "B", "B", "B", "B", "B", "N", "N", "N", "N", "N", "B", "B", "B", "Sc", "Sc", "N", "Sc", "Sc", "As", "As", "Sc", "As", "Sc", "As", "Sc", "As", "Sc", "As"], "cartesian_positions_angstrom": [[0.61, 5.126, -12.151], [-0.767, 2.552, -12.026], [-1.954, 6.372, -12.018], [-3.35, 3.855, -11.906], [-0.788, 3.549, -9.543], [-2.394, 6.347, -9.416], [-3.661, 3.907, -9.017], [-3.918, 2.668, -8.193], [1.276, 2.578, -8.174], [-1.264, 5.094, -8.124], [-1.272, 2.37, -8.072], [-2.501, 2.503, -7.294], [-0.027, 2.516, -7.274], [-2.553, 5.096, -7.255], [-4.888, 2.607, -7.097], [-0.249, 5.106, -7.118], [-2.557, 6.414, -6.34], [0.009, 3.834, -6.342], [-2.553, 3.823, -6.328], [-0.018, 6.367, -6.323], [0.008, 1.274, -6.291], [1.27, 3.852, -5.43], [-1.292, 3.819, -5.421], [-1.281, 1.264, -5.414], [-3.807, 3.836, -5.406], [-1.277, 6.389, -5.392], [1.282, 2.564, -4.524], [-1.277, 2.547, -4.521], [1.275, 5.11, -4.509], [-1.288, 5.107, -4.515], [-3.825, 2.555, -4.506], [-0.005, 5.108, -3.609], [-2.551, 2.553, -3.606], [-2.56, 5.112, -3.608], [0.002, 0.0, -3.606], [0.003, 2.556, -3.615], [0.0, 6.387, -2.71], [-2.555, 3.832, -2.71], [-2.555, 6.387, -2.71], [0.0, 1.278, -2.71], [0.0, 3.832, -2.71], [1.278, 3.832, -1.807], [-1.278, 1.278, -1.807], [-1.278, 3.832, -1.807], [-1.278, 6.387, -1.807], [-3.832, 3.832, -1.807], [1.278, 5.11, -0.903], [-1.278, 2.555, -0.903], [-1.278, 5.11, -0.903], [-3.832, 2.555, -0.903], [-3.832, 5.11, -0.903], [-2.555, 5.11, 0.0], [0.0, 0.0, 0.0], [0.0, 2.555, 0.0], [0.0, 5.11, 0.0], [-2.555, 2.555, 0.0], [-2.555, 6.387, 0.903], [0.0, 1.278, 0.903], [0.0, 3.832, 0.903], [0.0, 6.387, 0.903], [-2.555, 3.832, 0.903], [-1.278, 3.832, 1.807], [-1.278, 6.387, 1.807], [-3.832, 3.832, 1.807], [1.278, 3.832, 1.807], [-1.278, 1.278, 1.807], [-1.278, 5.11, 2.71], [-3.832, 2.555, 2.71], [-3.832, 5.11, 2.71], [1.278, 5.11, 2.71], [-1.278, 2.555, 2.71], [0.0, 2.553, 3.616], [-0.0, 5.109, 3.616], [-2.556, 2.554, 3.615], [-2.554, 5.114, 3.613], [0.0, 0.002, 3.614], [-2.554, 3.835, 4.509], [-2.554, 6.392, 4.513], [-0.002, 6.385, 4.514], [-0.0, 1.28, 4.518], [0.001, 3.83, 4.513], [-1.277, 6.386, 5.42], [-3.828, 3.832, 5.417], [1.281, 3.839, 5.415], [-1.28, 1.278, 5.422], [-1.282, 3.83, 5.418], [-3.827, 2.56, 6.314], [1.292, 5.11, 6.313], [1.272, 2.565, 6.319], [-1.286, 5.098, 6.312], [-1.294, 2.554, 6.327], [-2.584, 5.125, 7.214], [0.048, 5.092, 7.22], [-0.021, 2.562, 7.232], [-5.1, 2.565, 7.236], [-2.568, 2.535, 7.246], [0.037, 1.264, 8.084], [-0.041, 3.848, 8.102], [-2.512, 6.401, 8.128], [-0.016, 6.394, 8.128], [-2.585, 3.813, 8.235], [-1.258, 5.94, 8.7], [-1.233, 4.29, 8.983], [-3.906, 3.97, 8.931], [-1.253, 2.094, 9.708], [1.253, 3.931, 9.782], [0.928, 1.958, 10.211], [-4.234, 4.169, 12.281], [-0.565, 5.401, 12.366], [-1.792, 2.802, 12.295], [2.074, 4.256, 12.321], [-1.781, 2.874, 15.004], [0.787, 1.625, 15.023], [2.046, 4.182, 15.063], [-0.524, 5.427, 15.018], [-0.503, 5.461, 17.721], [2.043, 4.185, 17.777], [0.772, 1.61, 17.718], [-1.777, 2.889, 17.698]]}}, {"contact_face": "(100)", "contact_strains_percent": [-6.7, -6.7], "area_angstrom2": 26.1, "formula": "As7B40N42Sc10", "electron_barrier_eV": 3.61, "hole_barrier_eV": 2.17, "interface_energy_J_per_m2": 2.41, "rough_electron_barriers_at_the_semiconductors_upper_and_lower_faces_from_the_field_in_its_middle_eV": [3.69, 3.53], "k_mesh": [6, 6, 1], "largest_force_eV_per_angstrom": 0.345, "relaxation_settled": true, "thickest_mixed_layer_angstrom": 0.4, "contact_atoms": 17, "contact_atoms_over_3.6_angstrom_from_the_semiconductors": 8, "structure_from_the_learned_potential": {"lattice_angstrom": [[5.11, 0.0, 0.0], [0.0, 5.11, 0.0], [-0.15, 2.351, 31.368]], "species": ["Sc", "As", "As", "Sc", "As", "N", "Sc", "Sc", "B", "B", "N", "N", "N", "N", "B", "B", "B", "B", "N", "N", "N", "N", "B", "B", "B", "B", "N", "N", "N", "N", "B", "B", "B", "B", "N", "N", "N", "N", "B", "B", "B", "B", "N", "N", "N", "N", "B", "B", "B", "B", "N", "N", "N", "N", "B", "B", "B", "B", "N", "N", "N", "N", "B", "B", "B", "B", "N", "N", "N", "N", "B", "B", "B", "B", "N", "N", "N", "N", "B", "B", "B", "B", "N", "N", "N", "N", "B", "B", "Sc", "Sc", "N", "Sc", "As", "Sc", "As", "Sc", "As", "Sc", "As"], "cartesian_positions_angstrom": [[3.989, 1.281, -13.386], [4.002, 3.836, -13.065], [1.436, 1.281, -13.062], [1.452, 3.836, -12.521], [4.022, 1.276, -10.734], [1.592, 3.84, -10.339], [3.823, 3.829, -9.97], [1.414, 1.266, -9.947], [1.349, 3.834, -8.918], [3.873, 1.276, -8.784], [1.274, 2.59, -8.149], [1.276, 5.074, -8.143], [3.831, 0.015, -8.106], [3.834, 2.536, -8.105], [0.02, 2.559, -7.213], [0.019, 5.104, -7.214], [2.55, 2.558, -7.215], [2.552, 5.105, -7.212], [0.015, 1.276, -6.312], [2.543, 1.277, -6.315], [2.556, 3.83, -6.309], [5.112, 3.832, -6.307], [3.836, 1.28, -5.417], [3.836, 3.834, -5.41], [1.281, 1.278, -5.411], [1.28, 3.833, -5.402], [3.832, 5.113, -4.514], [3.831, 2.556, -4.515], [1.28, 2.551, -4.51], [1.279, 0.005, -4.51], [2.557, 2.554, -3.609], [2.557, 0.001, -3.607], [5.11, 2.554, -3.612], [5.111, 0.001, -3.609], [2.555, 3.832, -2.71], [2.555, 1.278, -2.71], [5.11, 3.832, -2.71], [5.11, 1.278, -2.71], [3.832, 1.278, -1.807], [3.832, 3.832, -1.807], [1.278, 1.278, -1.807], [1.278, 3.832, -1.807], [3.832, 2.555, -0.903], [3.832, 5.11, -0.903], [1.278, 2.555, -0.903], [1.278, 5.11, -0.903], [0.0, 0.0, 0.0], [0.0, 2.555, 0.0], [2.555, 0.0, 0.0], [2.555, 2.555, 0.0], [0.0, 1.278, 0.903], [0.0, 3.832, 0.903], [2.555, 1.278, 0.903], [2.555, 3.832, 0.903], [1.278, 3.832, 1.807], [1.278, 1.278, 1.807], [3.832, 3.832, 1.807], [3.832, 1.278, 1.807], [1.278, 5.11, 2.71], [1.278, 2.555, 2.71], [3.832, 5.11, 2.71], [3.832, 2.555, 2.71], [2.557, 2.555, 3.61], [2.558, -0.001, 3.61], [-0.0, 2.555, 3.609], [-0.002, -0.001, 3.609], [5.111, 1.276, 4.508], [2.556, 1.276, 4.508], [2.555, 3.832, 4.513], [5.108, 3.832, 4.513], [1.28, 1.275, 5.407], [3.834, 1.277, 5.406], [1.278, 3.834, 5.408], [3.833, 3.829, 5.42], [1.281, -0.002, 6.305], [1.279, 2.557, 6.304], [3.835, 0.02, 6.307], [3.834, 2.532, 6.313], [2.551, 5.114, 7.213], [0.011, 0.002, 7.213], [0.013, 2.55, 7.213], [2.547, 2.546, 7.214], [5.083, 3.844, 8.087], [2.588, 3.843, 8.086], [2.497, 1.279, 8.164], [0.065, 1.28, 8.166], [3.835, 3.741, 8.83], [1.281, 1.205, 9.002], [1.281, 3.719, 9.817], [3.828, 1.265, 9.857], [3.834, 3.458, 10.212], [3.835, 3.607, 12.318], [3.836, 1.051, 12.559], [1.281, 1.082, 12.624], [1.281, 3.642, 12.566], [1.283, 3.636, 15.406], [1.283, 1.081, 15.353], [3.837, 1.08, 15.419], [3.838, 3.634, 15.309]]}, "structure_relaxed_in_r2scan": {"lattice_angstrom": [[5.11, 0.0, 0.0], [0.0, 5.11, 0.0], [-0.169, 2.322, 31.361]], "species": ["Sc", "As", "As", "Sc", "As", "N", "Sc", "Sc", "B", "B", "N", "N", "N", "N", "B", "B", "B", "B", "N", "N", "N", "N", "B", "B", "B", "B", "N", "N", "N", "N", "B", "B", "B", "B", "N", "N", "N", "N", "B", "B", "B", "B", "N", "N", "N", "N", "B", "B", "B", "B", "N", "N", "N", "N", "B", "B", "B", "B", "N", "N", "N", "N", "B", "B", "B", "B", "N", "N", "N", "N", "B", "B", "B", "B", "N", "N", "N", "N", "B", "B", "B", "B", "N", "N", "N", "N", "B", "B", "Sc", "Sc", "N", "Sc", "As", "Sc", "As", "Sc", "As", "Sc", "As"], "cartesian_positions_angstrom": [[3.999, 1.287, -13.375], [4.011, 3.842, -13.092], [1.445, 1.288, -13.034], [1.462, 3.842, -12.519], [4.037, 1.284, -10.747], [1.629, 3.84, -10.315], [3.811, 3.839, -9.968], [1.419, 1.283, -9.956], [1.355, 3.838, -8.893], [3.882, 1.284, -8.775], [1.265, 2.588, -8.142], [1.263, 5.088, -8.142], [3.823, 0.024, -8.107], [3.822, 2.544, -8.105], [0.007, 2.57, -7.22], [0.005, 5.112, -7.218], [2.543, 2.564, -7.217], [2.542, 5.115, -7.221], [0.002, 1.288, -6.317], [2.54, 1.282, -6.316], [2.546, 3.842, -6.315], [5.107, 3.839, -6.314], [3.831, 1.28, -5.414], [3.828, 3.833, -5.412], [1.269, 1.281, -5.411], [1.271, 3.832, -5.41], [3.83, 5.115, -4.516], [3.832, 2.552, -4.517], [1.274, 2.56, -4.513], [1.276, -0.003, -4.515], [2.555, 2.554, -3.61], [2.554, 0.002, -3.607], [5.107, 2.552, -3.608], [5.108, 0.004, -3.607], [2.555, 3.832, -2.71], [2.555, 1.278, -2.71], [5.11, 3.832, -2.71], [5.11, 1.278, -2.71], [3.832, 1.278, -1.807], [3.832, 3.832, -1.807], [1.278, 1.278, -1.807], [1.278, 3.832, -1.807], [3.832, 2.555, -0.903], [3.832, 5.11, -0.903], [1.278, 2.555, -0.903], [1.278, 5.11, -0.903], [0.0, 0.0, 0.0], [0.0, 2.555, 0.0], [2.555, 0.0, 0.0], [2.555, 2.555, 0.0], [0.0, 1.278, 0.903], [0.0, 3.832, 0.903], [2.555, 1.278, 0.903], [2.555, 3.832, 0.903], [1.278, 3.832, 1.807], [1.278, 1.278, 1.807], [3.832, 3.832, 1.807], [3.832, 1.278, 1.807], [1.278, 5.11, 2.71], [1.278, 2.555, 2.71], [3.832, 5.11, 2.71], [3.832, 2.555, 2.71], [2.555, 2.55, 3.612], [2.56, -0.004, 3.614], [-0.0, 2.551, 3.611], [-0.005, -0.004, 3.614], [5.112, 1.275, 4.514], [2.555, 1.275, 4.512], [2.559, 3.826, 4.517], [5.106, 3.826, 4.516], [1.28, 1.276, 5.414], [3.832, 1.279, 5.418], [1.277, 3.836, 5.415], [3.832, 3.831, 5.423], [1.279, 0.004, 6.315], [1.274, 2.555, 6.314], [3.834, 0.015, 6.313], [3.827, 2.54, 6.324], [2.551, 5.115, 7.22], [0.006, 0.004, 7.221], [0.005, 2.56, 7.222], [2.541, 2.56, 7.224], [5.079, 3.85, 8.089], [2.581, 3.85, 8.09], [2.504, 1.279, 8.159], [0.047, 1.28, 8.16], [3.83, 3.746, 8.816], [1.276, 1.257, 9.002], [1.274, 3.704, 9.805], [3.83, 1.287, 9.834], [3.831, 3.451, 10.207], [3.83, 3.596, 12.318], [3.831, 1.038, 12.547], [1.276, 1.054, 12.644], [1.276, 3.614, 12.583], [1.274, 3.614, 15.417], [1.275, 1.06, 15.35], [3.83, 1.055, 15.43], [3.83, 3.608, 15.316]]}}, {"contact_face": "(110)", "contact_strains_percent": [-1.0, -6.7], "area_angstrom2": 39.2, "formula": "As12B57N57Sc14", "electron_barrier_eV": 2.83, "hole_barrier_eV": 2.95, "interface_energy_J_per_m2": 4.0, "rough_electron_barriers_at_the_semiconductors_upper_and_lower_faces_from_the_field_in_its_middle_eV": [3.23, 2.43], "k_mesh": [6, 4, 1], "largest_force_eV_per_angstrom": 0.326, "relaxation_settled": true, "thickest_mixed_layer_angstrom": 0.0, "contact_atoms": 26, "contact_atoms_over_3.6_angstrom_from_the_semiconductors": 16, "structure_from_the_learned_potential": {"lattice_angstrom": [[5.11, 0.0, 0.0], [0.0, 7.665, 0.0], [0.56, 2.207, 31.13]], "species": ["Sc", "As", "As", "Sc", "Sc", "Sc", "As", "N", "N", "N", "B", "B", "B", "B", "B", "B", "N", "N", "N", "N", "N", "N", "B", "B", "B", "B", "B", "B", "N", "N", "N", "N", "N", "N", "B", "B", "B", "B", "B", "B", "N", "N", "N", "N", "N", "N", "B", "B", "B", "B", "B", "B", "N", "N", "N", "N", "N", "N", "B", "B", "B", "B", "B", "B", "N", "N", "N", "N", "N", "N", "B", "B", "B", "B", "B", "B", "N", "N", "N", "N", "N", "N", "B", "B", "B", "B", "B", "B", "N", "N", "N", "N", "N", "N", "B", "B", "B", "B", "B", "B", "N", "N", "N", "N", "N", "N", "B", "B", "B", "B", "B", "B", "N", "N", "N", "N", "N", "N", "B", "B", "B", "Sc", "Sc", "As", "As", "As", "Sc", "Sc", "Sc", "Sc", "As", "As", "Sc", "Sc", "As", "As", "Sc", "Sc", "As", "As"], "cartesian_positions_angstrom": [[3.32, 0.65, -11.417], [0.761, 0.459, -11.341], [0.645, 4.265, -11.173], [3.179, 4.442, -10.174], [0.382, 6.281, -9.382], [0.968, 2.117, -9.341], [3.522, 2.104, -8.919], [3.896, 5.214, -8.26], [1.332, 5.02, -8.168], [1.209, 0.133, -8.071], [2.593, 5.119, -7.402], [0.037, 5.028, -7.364], [2.24, 2.528, -7.156], [2.268, 0.026, -7.074], [0.375, 2.54, -7.017], [0.236, 0.041, -7.012], [2.578, 6.414, -6.379], [2.581, 3.828, -6.375], [5.111, 3.82, -6.34], [5.108, 6.41, -6.332], [2.543, 1.263, -6.286], [5.072, 1.282, -6.26], [3.83, 3.819, -5.445], [3.834, 6.397, -5.43], [1.314, 3.861, -5.421], [1.29, 6.378, -5.404], [3.812, 1.292, -5.368], [1.286, 1.268, -5.31], [3.836, 5.113, -4.553], [1.285, 5.117, -4.537], [1.284, 2.573, -4.501], [3.828, 2.567, -4.51], [3.828, 7.664, -4.504], [1.281, 7.645, -4.485], [2.561, -0.007, -3.585], [2.565, 2.562, -3.596], [2.567, 5.111, -3.627], [5.106, -0.006, -3.588], [5.104, 2.563, -3.599], [5.11, 5.11, -3.626], [2.555, 1.278, -2.71], [2.555, 3.832, -2.71], [2.555, 6.387, -2.71], [5.11, 1.278, -2.71], [5.11, 3.832, -2.71], [5.11, 6.387, -2.71], [3.832, 6.387, -1.807], [3.832, 1.278, -1.807], [3.832, 3.832, -1.807], [1.278, 6.387, -1.807], [1.278, 1.278, -1.807], [1.278, 3.832, -1.807], [3.832, 7.665, -0.903], [3.832, 2.555, -0.903], [3.832, 5.11, -0.903], [1.278, 7.665, -0.903], [1.278, 2.555, -0.903], [1.278, 5.11, -0.903], [0.0, 5.11, 0.0], [0.0, 0.0, 0.0], [0.0, 2.555, 0.0], [2.555, 5.11, 0.0], [2.555, 0.0, 0.0], [2.555, 2.555, 0.0], [0.0, 6.387, 0.903], [0.0, 1.278, 0.903], [0.0, 3.832, 0.903], [2.555, 6.387, 0.903], [2.555, 1.278, 0.903], [2.555, 3.832, 0.903], [1.278, 3.832, 1.807], [1.278, 6.387, 1.807], [1.278, 1.278, 1.807], [3.832, 3.832, 1.807], [3.832, 6.387, 1.807], [3.832, 1.278, 1.807], [1.278, 5.11, 2.71], [1.278, 7.665, 2.71], [1.278, 2.555, 2.71], [3.832, 5.11, 2.71], [3.832, 7.665, 2.71], [3.832, 2.555, 2.71], [2.554, 2.55, 3.606], [2.554, 5.106, 3.607], [2.554, 0.005, 3.605], [0.002, 2.552, 3.605], [0.003, 5.111, 3.606], [0.002, 0.004, 3.604], [0.01, 3.828, 4.503], [2.56, 3.824, 4.507], [0.006, 6.394, 4.507], [2.559, 6.392, 4.5], [-0.006, 1.277, 4.518], [2.546, 1.277, 4.519], [3.835, 6.395, 5.397], [1.284, 3.818, 5.401], [3.842, 3.818, 5.396], [1.287, 6.398, 5.396], [3.826, 1.28, 5.419], [1.271, 1.274, 5.426], [3.836, 5.106, 6.281], [1.28, 5.109, 6.285], [3.836, 7.654, 6.311], [3.829, 2.563, 6.312], [1.275, 2.56, 6.33], [1.279, 7.654, 6.331], [2.55, 5.117, 7.166], [0.014, 5.112, 7.167], [0.008, 7.646, 7.23], [2.553, 7.642, 7.229], [2.545, 2.56, 7.238], [0.006, 2.566, 7.238], [2.579, 1.278, 8.102], [5.083, 1.284, 8.101], [5.09, 6.364, 8.138], [2.596, 3.839, 8.13], [2.586, 6.367, 8.14], [5.075, 3.843, 8.137], [3.835, 5.987, 8.752], [3.832, 4.221, 8.767], [3.831, 1.206, 8.777], [1.289, 5.013, 9.44], [1.274, 0.931, 9.901], [3.83, 0.696, 10.626], [1.28, 2.93, 11.714], [1.275, 6.488, 11.843], [3.835, 2.737, 12.205], [3.828, 6.492, 12.308], [1.277, 0.796, 13.98], [1.276, 4.617, 13.903], [3.831, 4.591, 14.117], [3.831, 0.825, 14.066], [3.835, 2.677, 16.092], [3.833, 6.586, 16.051], [1.278, 6.541, 15.915], [1.279, 2.696, 15.93], [1.276, 4.666, 17.904], [1.285, 0.72, 17.948], [3.836, 0.726, 18.118], [3.83, 4.721, 17.97]]}, "structure_relaxed_in_r2scan": {"lattice_angstrom": [[5.11, 0.0, 0.0], [0.0, 7.665, 0.0], [0.473, 1.601, 31.14]], "species": ["Sc", "As", "As", "Sc", "Sc", "Sc", "As", "N", "N", "N", "B", "B", "B", "B", "B", "B", "N", "N", "N", "N", "N", "N", "B", "B", "B", "B", "B", "B", "N", "N", "N", "N", "N", "N", "B", "B", "B", "B", "B", "B", "N", "N", "N", "N", "N", "N", "B", "B", "B", "B", "B", "B", "N", "N", "N", "N", "N", "N", "B", "B", "B", "B", "B", "B", "N", "N", "N", "N", "N", "N", "B", "B", "B", "B", "B", "B", "N", "N", "N", "N", "N", "N", "B", "B", "B", "B", "B", "B", "N", "N", "N", "N", "N", "N", "B", "B", "B", "B", "B", "B", "N", "N", "N", "N", "N", "N", "B", "B", "B", "B", "B", "B", "N", "N", "N", "N", "N", "N", "B", "B", "B", "Sc", "Sc", "As", "As", "As", "Sc", "Sc", "Sc", "Sc", "As", "As", "Sc", "Sc", "As", "As", "Sc", "Sc", "As", "As"], "cartesian_positions_angstrom": [[3.422, 0.771, -11.398], [0.864, 0.581, -11.288], [0.696, 4.358, -11.194], [3.228, 4.502, -10.19], [0.405, 6.333, -9.379], [1.071, 2.319, -9.312], [3.624, 2.152, -8.856], [3.897, 5.207, -8.266], [1.343, 4.997, -8.189], [1.239, 0.145, -8.104], [2.598, 5.12, -7.41], [0.048, 5.039, -7.372], [2.284, 2.533, -7.146], [2.294, 0.026, -7.114], [0.27, 2.532, -7.09], [0.226, 0.028, -7.067], [2.564, 6.408, -6.368], [2.575, 3.824, -6.36], [5.11, 3.814, -6.347], [5.118, 6.396, -6.334], [2.537, 1.272, -6.283], [5.091, 1.28, -6.272], [3.831, 3.819, -5.457], [3.833, 6.394, -5.454], [1.298, 3.859, -5.438], [1.285, 6.371, -5.423], [3.819, 1.281, -5.39], [1.278, 1.271, -5.333], [3.832, 5.11, -4.545], [1.285, 5.111, -4.524], [1.28, 2.567, -4.504], [3.831, 2.559, -4.512], [3.83, 7.66, -4.513], [1.28, 7.652, -4.491], [2.562, -0.006, -3.6], [2.56, 2.562, -3.603], [2.565, 5.11, -3.62], [5.104, -0.006, -3.602], [5.106, 2.562, -3.606], [5.104, 5.11, -3.623], [2.555, 1.278, -2.71], [2.555, 3.832, -2.71], [2.555, 6.387, -2.71], [5.11, 1.278, -2.71], [5.11, 3.832, -2.71], [5.11, 6.387, -2.71], [3.832, 6.387, -1.807], [3.832, 1.278, -1.807], [3.832, 3.832, -1.807], [1.278, 6.387, -1.807], [1.278, 1.278, -1.807], [1.278, 3.832, -1.807], [3.832, 7.665, -0.903], [3.832, 2.555, -0.903], [3.832, 5.11, -0.903], [1.278, 7.665, -0.903], [1.278, 2.555, -0.903], [1.278, 5.11, -0.903], [0.0, 5.11, 0.0], [0.0, 0.0, 0.0], [0.0, 2.555, 0.0], [2.555, 5.11, 0.0], [2.555, 0.0, 0.0], [2.555, 2.555, 0.0], [0.0, 6.387, 0.903], [0.0, 1.278, 0.903], [0.0, 3.832, 0.903], [2.555, 6.387, 0.903], [2.555, 1.278, 0.903], [2.555, 3.832, 0.903], [1.278, 3.832, 1.807], [1.278, 6.387, 1.807], [1.278, 1.278, 1.807], [3.832, 3.832, 1.807], [3.832, 6.387, 1.807], [3.832, 1.278, 1.807], [1.278, 5.11, 2.71], [1.278, 7.665, 2.71], [1.278, 2.555, 2.71], [3.832, 5.11, 2.71], [3.832, 7.665, 2.71], [3.832, 2.555, 2.71], [2.554, 2.552, 3.618], [2.553, 5.114, 3.613], [2.553, 0.014, 3.614], [0.001, 2.553, 3.618], [0.002, 5.115, 3.612], [0.002, 0.014, 3.615], [-0.001, 3.832, 4.507], [2.557, 3.83, 4.507], [0.004, 6.4, 4.505], [2.553, 6.401, 4.504], [-0.002, 1.281, 4.532], [2.555, 1.281, 4.532], [3.833, 6.397, 5.4], [1.278, 3.834, 5.41], [3.833, 3.835, 5.411], [1.278, 6.4, 5.406], [3.831, 1.28, 5.444], [1.277, 1.29, 5.443], [3.832, 5.123, 6.282], [1.277, 5.114, 6.301], [3.832, 7.649, 6.323], [3.831, 2.57, 6.32], [1.278, 2.578, 6.342], [1.277, 7.664, 6.336], [2.548, 5.14, 7.181], [0.007, 5.139, 7.182], [0.012, 7.644, 7.246], [2.542, 7.644, 7.246], [2.551, 2.569, 7.258], [0.004, 2.57, 7.256], [2.581, 1.298, 8.135], [5.084, 1.299, 8.135], [5.094, 6.365, 8.131], [2.598, 3.857, 8.136], [2.571, 6.366, 8.131], [5.068, 3.856, 8.137], [3.833, 6.143, 8.909], [3.833, 4.265, 8.738], [3.832, 1.143, 8.78], [1.279, 4.991, 9.406], [1.276, 0.678, 9.827], [3.831, 0.106, 10.478], [1.276, 2.545, 11.707], [1.28, 6.093, 11.942], [3.83, 2.172, 12.251], [3.836, 6.033, 12.383], [1.277, 0.293, 14.078], [1.28, 4.144, 14.002], [3.834, 4.074, 14.114], [3.833, 0.336, 14.11], [3.836, 2.208, 16.132], [3.833, 6.08, 16.09], [1.28, 6.059, 15.965], [1.279, 2.206, 15.976], [1.281, 4.168, 17.927], [1.288, 0.245, 18.011], [3.836, 0.245, 18.132], [3.833, 4.231, 18.0]]}}], "notes_on_the_results": {"notes": ["in cell 2 one or more of the contact's atoms have at least four N neighbours, as in their nitride, which the mixed layer's thickness can miss; the barrier is that of this reacted interface", "the search could add or remove atoms at the chemical potentials given, as if from a reservoir, and the interface energy includes what that gained; had the two crystals been their only source, with pure elements left over, the same cells would give 5.05 J/m², or less if those elements reacted in turn"]}, "run_times": ["structure search with the learned potential PET-MAD, 3 runs (99 to 140 atoms): 526 to 829 s each on 16 vCPUs (AMD EPYC).", "r²SCAN relaxation in our DFT code, 3 runs (99 to 140 atoms): 133 to 410 s each on 16 vCPUs (Intel Xeon).", "r²SCAN single point in our DFT code (119 atoms): 441 s on 16 vCPUs (Intel Xeon).", "r²SCAN single point in our DFT code, 2 runs (99 to 140 atoms): 83 to 175 s each on 16 vCPUs (Intel Xeon)."]}